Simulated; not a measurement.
{"material": "amorphous Zn₆₃Ga₂₂Si₁₅ oxide", "family": "amorphous oxide semiconductors", "design": {"base": "Zn", "second": "Ga", "second_percent": 22, "third": "Si", "third_percent": 15, "fourth": null, "fourth_percent": 0}, "nominal_atomic_percent": {"Ga": 9.73, "O": 55.75, "Si": 6.64, "Zn": 27.88}, "method": "The learned potential PET-MAD-S 1.6 cooled 6 melts of about 102 atoms (starting temperature 2800 to 3000 K) at 61 to 65 K/ps, with its pressure corrected to DFT's, to 45% of their starting temperature, and then to 300 K in a few ps. r²SCAN+rVV10 then relaxed each glass's atoms and volume at 0 K. Springs kept the hot anions from pairing. So fast a quench leaves more disorder than a real glass has, and the composition may really crystallise or unmix. VASP then calculated the cells in r²SCAN+rVV10 at one k-point, without spin. A cell counts as relaxed if no force is over 0.15 eV/Å. A learned potential proposes how the ions follow a strain or a field, and directions in which it slides are pinned. That can leave one cell's modulus a fifth too high. The moduli are Voigt's averages, an upper bound. Neighbours are counted within 1.32 times the cation's usual distance to its three nearest anions, and their means are over the cations. The mean bond length averages each kind of bond's median. The formation energy is from the elements' crystals and molecules, whose runs had their own cutoff and k-meshes, with no correction. The electrons' responses are plain r²SCAN's. ε∞ is from our DFT code, by perturbation theory on a 3×3×3 mesh, with the cells as VASP had relaxed them. The ions' part of κ is VASP's, with Born charges from a finite field at one k-point. The spectrum is VASP's, of independent electrons on a 3×3×3 mesh, with the empty bands raised by HSE06's shift. Tauc's line is fitted where α is 30,000 to 200,000 per cm, and no gap is given where it ends well below the cells' lowest transitions. The index is at 633 nm, from our DFT code's ε∞, with that spectrum's dispersion.", "check_against_measurements": {"summary": "Against measurements on dense films and bulk glasses of oxides and oxynitrides, this method's mean error, and its root-mean-square error in a change, were: density 1% low and 5% (45 cases); Young's modulus 18% low and 21% (29 cases); index 1% high and 3% (34 cases); dielectric constant κ 3% low and 37% (76 cases); Tauc gap 13% low and 23% (31 cases, and 1 with no value). Over amorphous materials of all sorts, they were 1% high and 2% for 50 bond lengths, and 1% high and 13% for 53 coordination numbers. No formation energy or thermal conductivity was compared. Those cases had ε∞ from VASP's finite field at one k-point, so the index and κ with our DFT code's ε∞ haven't been compared with measurements.", "properties": {"density": {"bar": "met", "least_change_taken_as_resolved": "12%"}, "Young's modulus": {"bar": "missed, with an error in a change of 21% (23% among films), against a bar of 11% and 64% for predicting no change", "least_change_taken_as_resolved": "26%"}, "refractive index": {"bar": "missed, with an error in a change of 4.1% among films, against a bar of 3.5% and 19% for predicting no change", "least_change_taken_as_resolved": "7%"}, "dielectric constant κ": {"bar": "missed, with an error in a change of 37% (45% among films), against a bar of 15% and 90% for predicting no change", "least_change_taken_as_resolved": "57%"}, "mean bond length": {"bar": "missed, with an error in a change of 2.7% among films, against a bar of 2% and 22% for predicting no change", "least_change_taken_as_resolved": "4%"}, "mean coordination number": {"bar": "missed, with an error in a change of 13% (15% among films), against a bar of 10% and 69% for predicting no change", "least_change_taken_as_resolved": "17%"}}}, "density_g_per_cm3": {"mean": 4.843, "standard_error": 0.041, "cells": 6}, "youngs_modulus_gpa": {"mean": 90.079, "standard_error": 2.094, "cells": 6}, "refractive_index": {"mean": 1.898, "standard_error": 0.01, "cells": 4}, "static_dielectric_constant": {"mean": 11.007, "standard_error": 0.505, "cells": 4}, "mean_coordination": {"mean": 4.217, "standard_error": 0.023, "cells": 6}, "mean_bond_length_angstrom": {"mean": 1.91, "standard_error": 0.002, "cells": 6}, "formation_energy_ev_per_atom": {"mean": -1.944, "standard_error": 0.007, "cells": 6}, "reuss_lower_bound_on_youngs_modulus_gpa": 84.357, "neighbours": {"Ga": {"O": {"number": 4.433, "median_distance_angstrom": 1.879}}, "O": {"Ga": {"number": 0.776, "median_distance_angstrom": 1.879}, "Si": {"number": 0.481, "median_distance_angstrom": 1.635}, "Zn": {"number": 2.087, "median_distance_angstrom": 1.984}}, "Si": {"O": {"number": 4.024, "median_distance_angstrom": 1.635}}, "Zn": {"O": {"number": 4.187, "median_distance_angstrom": 1.984}}}, "notes_on_the_results": {"remarks": ["HSE06's highest filled and lowest empty levels at Γ, which may be a defect's, lie 2.77, 3.27, 3.44, 3.12 eV apart in the cells. It puts the six levels on each side of the gap 1.31 eV further apart, on average, than r²SCAN does.", "No Tauc gap is given, since the fitted line ends below the cells' lowest transitions.", "The cells' own indices are 1.901, 1.924, 1.886, 1.881, and those cells' mean density is 4.865 g/cm³."]}, "run_times": ["r²SCAN response to a field in our DFT code, 4 runs (99 to 104 atoms): 22 to 31 s each on one H100."]}